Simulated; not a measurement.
{"formula": "TmPtSb", "space_group": "F-43m", "property": "self-trapping of a carrier as a small polaron", "of": {"carrier": "electron"}, "method": {"name": "r²SCAN supercell at one k-point, searched from several distortions in PBEsol, with the carrier's self-interaction avoided by taking its energy from an orbital of the distorted, neutral cell and its forces from a run with a twentieth of it", "program": "VASP 6.6.1, with our DFT code for the permittivities", "known_error": "In 34 cases in oxides and halides, of which only three were free holes, it agreed with measurement on whether a carrier traps itself."}, "notes": ["A starting distortion around a single atom was calculated for Pt and Tm, and for no other element. The 4f shell of Tm is frozen, so the electron can't go into it here. If it does in the real crystal, it is trapped more deeply.", "The values leave out spin–orbit coupling.", "The remaining notes are on the crystal's structure and ground state.", "Tm is calculated as trivalent, with its 4f electrons held in the core, so their moment and levels are left out. Its PAW file is pslibrary's, regenerated with an added f projector that was set by agreement with VASP.", "Tm's empty 4f level may really lie below the conduction band, and narrow the gap.", "The ground state's band edges weren't searched for again with spin–orbit coupling, so its gap with that may be too wide. The ground state's two gaps alone don't show whether spin–orbit coupling has inverted the bands.", "With spin–orbit coupling a gap in r²SCAN is usually too narrow, unless the bands are inverted, so it needn't be nearer the real one than the gap without.", "The ground state's values with spin–orbit coupling are our DFT code's without it, plus the changes that VASP finds in r²SCAN, since our DFT code can't add it with our PAW files that hold 4f electrons in the core."], "caution": "The crystal's structure or ground state is in some doubt; see the notes after the results.", "values": {"trapping_energy_eV": 0.0}, "structure": {"cell": {"a": 6.511}, "sites": [["Tm", "4a", 0, 0, 0], ["Pt", "4c", 0.25, 0.25, 0.25], ["Sb", "4b", 0.5, 0.5, 0.5]], "relaxed_in": "r²SCAN", "starting_structure": "a calculated one from the Materials Project"}, "ground_state": {"method": "r²SCAN", "program": "our DFT code", "energy_above_hull_meV_per_atom": 0, "magnetic_order_without_4f_moments": "none"}, "notes_on_the_results": {"notes": ["The supercell has 48 atoms, and its images lie 11.3 Å apart. In that cell, at one mean-value k-point, away from Γ, VASP relaxed two starting distortions with PBEsol, in which none bound the electron, and then the likeliest of them with r²SCAN. In r²SCAN, at that k-point, the undistorted cell's lowest empty orbital is 58% on Pt, 31% on Tm and 11% on Sb, counting only what lies within spheres about the atoms, which would miss much of it if it is s-like.", "No self-trapped electron was found. From the likeliest starting structure it spread too far to count as localised in both functionals, even when the forces that it exerts on the atoms were artificially increased. So the trapping energy is given as 0. A large polaron, wider than the cell, isn't ruled out.", "The remaining notes are on the crystal's structure and ground state.", "Without spin–orbit coupling, a narrow gap in r²SCAN of a compound of Sb, Te, Hg or Tl can be too wide as well as too narrow."]}, "run_times": {"this_property": ["Our DFT code, r²SCAN single point (3 atoms, 5×5×5 k-mesh): 4 s on 4 vCPUs (AMD EPYC).", "Our DFT code, r²SCAN DFPT permittivity and Born charges with their ground state (3 atoms, 5×5×5 k-mesh): 31 s on 4 vCPUs (AMD EPYC).", "Our DFT code, r²SCAN DFPT Γ-point phonons with their ground state (3 atoms, 5×5×5 k-mesh): 48 s on 4 vCPUs (AMD EPYC)."]}}